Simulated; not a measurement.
{"formula": "KN3O4", "space_group": "P2_1/c", "property": "elastic stiffness", "method": {"name": "r²SCAN, from the stresses under strains of about 1% with the atoms relaxed, at 0 K", "program": "dft", "known_error": "In our tests of r²SCAN on semiconductors and insulators without moments, the bulk modulus was typically 6% from the measured one (167 crystals), and the shear modulus 4%, mostly too high (57)."}, "notes": ["The constants are the independent ones, in Voigt's notation, with x along a and y in the plane of a and b.", "The first three moduli are a polycrystal's, as Hill's means of Reuss's and Voigt's bounds, and they give the sound speeds and the Debye temperature. The hydrostatic bulk modulus is a single crystal's, in the limit of zero pressure. The minimum conductivity is Cahill's estimate of what vibrations alone would carry in the same solid fully disordered, at high temperature, and isn't the crystal's.", "An elastically stable crystal can still have unstable vibrations.", "The remaining notes are on the crystal's structure and ground state.", "The gap in r²SCAN is typically 20 to 30% too narrow, by our tests."], "values": {"bulk_modulus_GPa": 18.7, "shear_modulus_GPa": 8.7, "young_modulus_GPa": 22.6, "poisson_ratio": 0.3, "elastically_stable": true, "elastic_constants_GPa": {"C11": 36.3, "C12": 15.6, "C13": 12.1, "C22": 24.4, "C23": 8.9, "C33": 38.5, "C44": 6.6, "C55": 6.5, "C66": 13.9, "C15": 2.9, "C25": -1.6, "C35": 2.9, "C46": -0.3}, "density_g_per_cm3": 2.24, "hydrostatic_bulk_modulus_GPa": 18.2, "bulk_modulus_bounds_GPa": [18.2, 19.2], "shear_modulus_bounds_GPa": [7.8, 9.6], "universal_anisotropy_index": 1.2, "bulk_over_shear_modulus": 2.15, "young_moduli_along_x_y_z_GPa": [23.4, 15.8, 32.6], "linear_compressibilities_along_x_y_z_per_TPa": [10.4, 27.9, 16.6], "longitudinal_sound_speed_km_per_s": 3.67, "transverse_sound_speed_km_per_s": 1.97, "mean_sound_speed_km_per_s": 2.2, "debye_temperature_K": 275, "minimum_lattice_thermal_conductivity_W_per_m_K": 0.75}, "measured": ["Measured: density 2.201 g/cm³.", "Measured: density 2.171 g/cm³."], "structure": {"cell": {"a": 6.629, "b": 9.067, "c": 9.146, "beta": 128.62}, "sites": [["K", "4e", 0.0239, 0.1544, 0.1664], ["N", "4e", 0.353, 0.1241, 0.5946], ["N", "4e", 0.3802, 0.0401, 0.7315], ["N", "4e", 0.4235, 0.6596, 0.8723], ["O", "4e", 0.1842, 0.0411, 0.7194], ["O", "4e", 0.2081, 0.6603, 0.7162], ["O", "4e", 0.4294, 0.036, 0.1559], ["O", "4e", 0.455, 0.7018, 0.0145]], "relaxed_in": "r²SCAN", "starting_structure": "a measured one from the Crystallography Open Database"}, "ground_state": {"method": "r²SCAN", "program": "dft", "energy_above_hull_meV_per_atom": 251, "magnetic_order": "none"}, "run_times": {"this_property": ["r²SCAN relaxation in a fixed cell for the elastic constants, 8 runs (32 atoms, 48 k-points): from 58 s (8 steps) to 5.2 min (9 steps) on 4 vCPUs, summing to 18 min.", "r²SCAN relaxation in a fixed cell for the elastic constants (32 atoms, 48 k-points, 5 steps): 11 s on 16 vCPUs (AMD EPYC).", "Together these used 73 vCPU-minutes."]}}